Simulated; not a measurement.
{"series": "Crystals in Fm-3m with 2 Ga, 1 Li and 1 X in the primitive cell (further candidates)", "what_changes": "the element X, and at times its site or the structure's type", "about": "These values are gathered from the members' own records, and the series may have further members that aren't given here. A pair of members is compared in the methods that have both. The methods disagree on it if two put it in opposite orders, each by more than any stated margin, and it's otherwise too close to tell if one is within that margin. Signs are counted likewise. A percentage is null where the mean size is within the margin. Agreement between methods doesn't show that they're right.", "quantities": [{"quantity": "the mean ρλ at 295 K, in 1e-16 Ω m²", "methods_and_checks": ["Plane-wave PAW DFT in our DFT code, on perfect crystals, each at its functional's own 0 K lattice."], "members": [{"member": "LiRuGa2 (space group Fm-3m)", "r²SCAN": 8.77, "PBEsol": 8.62, "RPBE": 8.93, "r²SCAN with spin–orbit coupling": 8.83, "LAK": 8.81, "TASK": 8.78, "HSE06": 8.72}, {"member": "LiRhGa2 (space group Fm-3m)", "note": "In HSE06 the program warned of a possible lower state, with a gap or unpaired spins, though true metals can get that warning too. A search of the primitive cell found none.", "r²SCAN": 8.2, "PBEsol": 7.98, "RPBE": 8.11, "r²SCAN with spin–orbit coupling": 8.27, "LAK": 8.26, "TASK": 8.23, "HSE06": 8.21, "r²SCAN in VASP": 8.22}, {"member": "LiIrGa2 (space group Fm-3m)", "note": "In HSE06 the program warned of a possible lower state, with a gap or unpaired spins, though true metals can get that warning too. A search of the primitive cell found none.", "r²SCAN": 8.28, "PBEsol": 8.07, "RPBE": 8.31, "r²SCAN with spin–orbit coupling": 8.69, "LAK": 8.44, "TASK": 8.43, "HSE06": 8.41}, {"member": "LiPtGa2 (space group Fm-3m)", "r²SCAN": 11.0, "PBEsol": 11.0, "RPBE": 11.4, "r²SCAN with spin–orbit coupling": 11.8, "LAK": 10.2, "TASK": 10.5, "HSE06": 10.9}], "agreement": {"margin": 0.05, "all methods": {"on_each_member's_sign": {"agree": 4, "disagree": 0}, "on_each_pair's_order": {"agree": 6, "disagree": 0}}, "PBEsol against r²SCAN": {"on_each_member's_sign": {"agree": 4, "disagree": 0}, "on_each_pair's_order": {"agree": 6, "disagree": 0}, "mean_difference": -0.145, "mean_absolute_difference_as_percent_of_the_mean_size": 1.6, "mean_absolute_difference_in_changes_between_members_as_percent_of_their_mean_size": 8.1}, "RPBE against r²SCAN": {"on_each_member's_sign": {"agree": 4, "disagree": 0}, "on_each_pair's_order": {"agree": 6, "disagree": 0}, "mean_difference": 0.125, "mean_absolute_difference_as_percent_of_the_mean_size": 1.9, "mean_absolute_difference_in_changes_between_members_as_percent_of_their_mean_size": 18.0}, "r²SCAN with spin–orbit coupling against r²SCAN": {"on_each_member's_sign": {"agree": 4, "disagree": 0}, "on_each_pair's_order": {"agree": 6, "disagree": 0}, "mean_difference": 0.335, "mean_absolute_difference_as_percent_of_the_mean_size": 3.7, "mean_absolute_difference_in_changes_between_members_as_percent_of_their_mean_size": 28.8}, "LAK against r²SCAN": {"on_each_member's_sign": {"agree": 4, "disagree": 0}, "on_each_pair's_order": {"agree": 6, "disagree": 0}, "mean_difference": -0.135, "mean_absolute_difference_as_percent_of_the_mean_size": 2.9, "mean_absolute_difference_in_changes_between_members_as_percent_of_their_mean_size": 32.6}, "TASK against r²SCAN": {"on_each_member's_sign": {"agree": 4, "disagree": 0}, "on_each_pair's_order": {"agree": 6, "disagree": 0}, "mean_difference": -0.0775, "mean_absolute_difference_as_percent_of_the_mean_size": 1.9, "mean_absolute_difference_in_changes_between_members_as_percent_of_their_mean_size": 22.2}, "HSE06 against r²SCAN": {"on_each_member's_sign": {"agree": 4, "disagree": 0}, "on_each_pair's_order": {"agree": 6, "disagree": 0}, "mean_difference": -0.0025, "mean_absolute_difference_as_percent_of_the_mean_size": 0.8, "mean_absolute_difference_in_changes_between_members_as_percent_of_their_mean_size": 8.4}}}, {"quantity": "the bulk's mean phonon-limited resistivity at 295 K, in µΩ cm", "methods_and_checks": ["Plane-wave PAW DFT in our DFT code, on perfect crystals, each at its functional's own 0 K lattice. The linearised Boltzmann equation was solved with harmonic phonons and their couplings from density-functional perturbation theory. It leaves out thermal expansion, anharmonicity, defects, and scattering by other electrons or by spins. A mean resistivity is that of the mean conductivity. A mean free path is the Fermi surface's ρλ over the resistivity, unless it's weighted by the current. This method missed its lab check. At room temperature the main method differed from the measured phonon-limited resistivities of 10 compounds by a factor of 1.6 on average (7 too low). Studies of one compound can differ by 70%. It differed from 16 less certain values, most of which include defects' resistance, by a factor of 1.9 on average (15 too low)."], "members": [{"member": "LiRuGa2 (space group Fm-3m)", "r²SCAN": 23.2, "PBEsol": 18.6, "RPBE": 20.7, "r²SCAN with spin–orbit coupling": 23.8}, {"member": "LiRhGa2 (space group Fm-3m)", "r²SCAN": 16.5, "PBEsol": 16.1, "RPBE": 21.4, "r²SCAN with spin–orbit coupling": 16.9}, {"member": "LiIrGa2 (space group Fm-3m)", "r²SCAN": 17.5, "PBEsol": 16.7, "RPBE": 20.0, "r²SCAN with spin–orbit coupling": 19.5}, {"member": "LiPtGa2 (space group Fm-3m)", "r²SCAN": 10.6, "PBEsol": 9.69, "RPBE": 11.0, "r²SCAN with spin–orbit coupling": 12.3}], "agreement": {"margin": 0.05, "all methods": {"on_each_member's_sign": {"agree": 4, "disagree": 0}, "on_each_pair's_order": {"agree": 4, "disagree": 2}}, "PBEsol against r²SCAN": {"on_each_member's_sign": {"agree": 4, "disagree": 0}, "on_each_pair's_order": {"agree": 6, "disagree": 0}, "mean_difference": -1.68, "mean_absolute_difference_as_percent_of_the_mean_size": 9.9, "mean_absolute_difference_in_changes_between_members_as_percent_of_their_mean_size": 32.8}, "RPBE against r²SCAN": {"on_each_member's_sign": {"agree": 4, "disagree": 0}, "on_each_pair's_order": {"agree": 4, "disagree": 2}, "mean_difference": 1.32, "mean_absolute_difference_as_percent_of_the_mean_size": 15.2, "mean_absolute_difference_in_changes_between_members_as_percent_of_their_mean_size": 62.6}, "r²SCAN with spin–orbit coupling against r²SCAN": {"on_each_member's_sign": {"agree": 4, "disagree": 0}, "on_each_pair's_order": {"agree": 6, "disagree": 0}, "mean_difference": 1.18, "mean_absolute_difference_as_percent_of_the_mean_size": 6.9, "mean_absolute_difference_in_changes_between_members_as_percent_of_their_mean_size": 15.2}}}, {"quantity": "the mean resistivity of a 10 nm square line with diffuse walls at 295 K, in µΩ cm", "methods_and_checks": ["Plane-wave PAW DFT in our DFT code, on perfect crystals, each at its functional's own 0 K lattice. Each film or square line is a flawless single crystal at 295 K, with the bulk's bands, and with walls that are assumed to scatter every electron diffusely. Grain boundaries, liners, surface states and confinement are left out, so the narrowest widths only show that model's limit. It's solved in the relaxation-time approximation, in which each state takes the transport time of the nearest patch of the Fermi surface in the bulk's full Boltzmann solution for scattering by phonons. A mean is over 192 evenly spread orientations, as for long grains in series. This model passed its lab check on elemental metals' films. With diffuse faces the main method differed from 16 measured rises in resistivity of thin single-crystal films, of 6 elemental metals and nearly all from one laboratory, by 39% on average (12 too low), where our limit for passing is 50%, and gave about half of the one magnet's. It differed from 12 less certain values by a factor of 1.5 on average. An earlier study of this model missed a stricter limit on more films. Lines are unchecked. No compound has a firm check."], "members": [{"member": "LiRuGa2 (space group Fm-3m)", "r²SCAN": 31.3, "PBEsol": 26.6, "RPBE": 28.8, "r²SCAN with spin–orbit coupling": 31.9}, {"member": "LiRhGa2 (space group Fm-3m)", "r²SCAN": 24.0, "PBEsol": 23.3, "RPBE": 28.7, "r²SCAN with spin–orbit coupling": 24.5}, {"member": "LiIrGa2 (space group Fm-3m)", "r²SCAN": 25.4, "PBEsol": 24.3, "RPBE": 27.7, "r²SCAN with spin–orbit coupling": 27.7}, {"member": "LiPtGa2 (space group Fm-3m)", "r²SCAN": 21.2, "PBEsol": 20.3, "RPBE": 21.9, "r²SCAN with spin–orbit coupling": 23.7}], "agreement": {"margin": 0.2, "all methods": {"on_each_member's_sign": {"agree": 4, "disagree": 0}, "on_each_pair's_order": {"agree": 4, "disagree": 1, "too_close_to_tell": 1}}, "PBEsol against r²SCAN": {"on_each_member's_sign": {"agree": 4, "disagree": 0}, "on_each_pair's_order": {"agree": 6, "disagree": 0}, "mean_difference": -1.85, "mean_absolute_difference_as_percent_of_the_mean_size": 7.3, "mean_absolute_difference_in_changes_between_members_as_percent_of_their_mean_size": 38.5}, "RPBE against r²SCAN": {"on_each_member's_sign": {"agree": 4, "disagree": 0}, "on_each_pair's_order": {"agree": 4, "disagree": 1, "too_close_to_tell": 1}, "mean_difference": 1.3, "mean_absolute_difference_as_percent_of_the_mean_size": 10.0, "mean_absolute_difference_in_changes_between_members_as_percent_of_their_mean_size": 73.2}, "r²SCAN with spin–orbit coupling against r²SCAN": {"on_each_member's_sign": {"agree": 4, "disagree": 0}, "on_each_pair's_order": {"agree": 6, "disagree": 0}, "mean_difference": 1.47, "mean_absolute_difference_as_percent_of_the_mean_size": 5.8, "mean_absolute_difference_in_changes_between_members_as_percent_of_their_mean_size": 24.3}}}]}